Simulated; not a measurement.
{"title": "Cl* + H* → HCl(g), at two neighbouring rebonded atoms at a step's foot (Si–Cl and Ge–H) on Si(001)-2×1 with rebonded SB steps", "sort": "recombinative desorption", "process": "epitaxy on Si from the vapour, or its doping, pretreatment or contamination", "equation": "Cl* + H* → HCl(g)", "surface": "Si(001)-2×1 with rebonded SB steps: a strip of the top layer, three dimers long, that repeats every eight surface spacings. The steps cross its dimer rows, and the lower terrace's first atoms are bonded to their edges. It is clean but for the reacting site. The site is two neighbouring rebonded atoms at a step's foot (Si and Ge), of which the first bears Cl and the second H. In the equation, * marks a group on the surface.", "series": [{"series": "recombinative desorption, as the face changes (reaction: Cl* + H* → HCl(g); crystal: Si; cover of the other sites: none; site's atoms: Si and Ge)", "what_changes": "the face", "here": "(001)-2×1 with rebonded SB steps, at two neighbouring rebonded atoms at a step's foot (Si–Cl and Ge–H)"}, {"series": "recombinative desorption, as the site's atoms change (reaction: Cl* + H* → HCl(g); crystal: Si; face: (001)-2×1 with rebonded SB steps; cover of the other sites: none; site: two neighbouring rebonded atoms at a step's foot)", "what_changes": "the site's atoms", "here": "at two neighbouring rebonded atoms at a step's foot (Si–Cl and Ge–H)"}, {"series": "recombinative desorption, as the reaction changes (crystal: Si; face: (001)-2×1 with rebonded SB steps; cover of the other sites: none; site: two neighbouring rebonded atoms at a step's foot; site's atoms: Si and Ge)", "what_changes": "the reaction", "here": "Cl* + H* → HCl(g), at two neighbouring rebonded atoms at a step's foot (Si–Cl and Ge–H)"}, {"series": "recombinative desorption, as the cover of the other sites changes (reaction: Cl* + H* → HCl(g); crystal: Si; face: (001)-2×1 with rebonded SB steps; at two neighbouring rebonded atoms at a step's foot (Si–Cl and Ge–H))", "what_changes": "the cover of the other sites", "here": "none"}, {"series": "recombinative desorption, as the site changes (reaction: Cl* + H* → HCl(g); crystal: Si; face: (001)-2×1 with rebonded SB steps; cover of the other sites: none; site's atoms: Si and Ge)", "what_changes": "the site", "here": "at two neighbouring rebonded atoms at a step's foot (Si–Cl and Ge–H)"}], "method": {"slab": "The slab has 7 atomic layers, and was built at the bulk's r²SCAN+rVV10 lattice constants. Its lowest two layers are held, as is the underside's ending of H. The top's reconstruction and cover were chosen, and weren't tested against others. For this record DFT relaxed all but the 128 held atoms of the slab's 270 (GeSi₂₀₃H₆₅Cl), in a periodic cell of 15.37 by 30.75 Å at 90° (4.73 nm²) that is 22.5 Å high.", "dft": "Plane-wave PAW DFT in our DFT code, with a cutoff of 510 eV (around which the plane waves fade out), the single k-point (0.25, 0.25), Gaussian smearing of 0.02 eV and a dipole correction. Each gas is one molecule in a box, at the same cutoff. Structures were converged on r²SCAN+rVV10's own forces, to 0.03 eV/Å unless a doubt says otherwise, by our optimiser, in which a learned potential only chooses the next point. Each energy is then a single point with a search for lower electronic states, magnetic ones included. The values in HSE06-D3(BJ), rev-vdW-DF2 and RPBE are such single points on r²SCAN+rVV10's structures, and not those methods' own minima or saddles. RPBE has no dispersion term, so can put a state that dispersion binds, as it does a large adsorbed molecule, far too high.", "search": "Paths were searched with the potential PET-MAD (PET-MAD-S 1.6, learned from r²SCAN without spin), with D3(BJ) added. From 1 choice of reacting atoms it relaxed 95 poses with the bonds half made, tried to climb from 1 of them to saddles, and drove the bonds from 10 other starts, and found 7 paths, repeats included. 2 of the lowest paths were then tried in DFT. The record gives one that runs downhill from the gas if there is one, and otherwise the lowest, preferring those without side reactions. A lower path, or another reaction altogether, may exist.", "zero_point_terms": "They are harmonic, from the vibrations of 9 atoms at and around the reacting bonds, with all the others held. Each is for r²SCAN+rVV10's own states, and needn't suit a method whose value is between others.", "warnings": "The optimiser's points go through the program's interface for dynamics, which can warn of a trajectory's energy whenever the search jumps to an unrelated structure. A real change of electronic state at a given structure shows against its single point, and is then listed as a doubt."}, "known_errors": ["This sort of step missed our check against measurements. Against 6 measured barriers to the desorption of H₂ from Si, Ge and diamond, and of HCl and HBr from Ge, with zero-point terms added and the lowest of our mechanisms for each, r²SCAN+rVV10 was off by 0.33 eV on average (15% of their mean size), and too high in 4. On the same structures the error was 0.34 eV (15%) in HSE06-D3(BJ), 0.43 eV (19%) in rev-vdW-DF2, 0.49 eV (21%) in RPBE. Of 8 differences over 0.3 eV between those cases, r²SCAN+rVV10 had the right sign in 8, and was off by 0.63 eV (39%) on average. Most of the references rest on desorption peaks with an assumed prefactor, and are uncertain by about 15%. The largest misses, on diamond, are each for one mechanism. ", "In 94 random steps of this kind, a second search with two to four times the tries found a path more than 0.1 eV lower, or one with no barrier, in 6, where barriers averaged 1.0 eV. Six slower ones hadn't ended, and neither search can find a mechanism that wasn't among its routes.", "On our structures, mostly of non-metals, VASP's single points repeated 133 of r²SCAN+rVV10's barriers to 0.008 eV on average (1% of their mean size), and 159 reaction energies to 0.012 eV (1%). A finer k-mesh moved such values by under 0.01 eV on average (under 1%), and by 0.17 eV at most.", "Energies are electronic ones, extrapolated to no smearing, with no zero-point, thermal or entropy terms and no spin–orbit coupling. They hold for this slab and coverage, and the slab's size wasn't varied for this case."], "doubts": ["Some of these results are doubtful; see the notes after them."], "reacting_bonds": {"site_and_mechanism": "the two groups join and leave", "bonds_to_form": ["Cl270–H269"], "bonds_to_break": ["Ge24–H269"], "bonds_free_to_break_or_stay": ["Si23–Cl270"]}, "outcome": "No saddle was found. The atoms were dragged into the product's bonding, and fell out of it when they were let go. So as far as it was followed, the step needs only the rise to the products apart. The rest of the way to the gas wasn't calculated.", "values": [{"quantity": "rise with no saddle", "definition": "The energy of the products apart less that of the surface before the step. r²SCAN+rVV10 found no saddle on the way. The other methods didn't test for one.", "eV": {"r²SCAN+rVV10": 2.62, "HSE06-D3(BJ)": 2.57, "rev-vdW-DF2": 2.27, "RPBE": 1.94}, "agreement": "The slab's 3 methods with dispersion span 0.35 eV, or 13% of r²SCAN+rVV10's value.", "zero_point_term_to_add_eV": {"r²SCAN+rVV10": -0.08}}, {"quantity": "reaction energy", "definition": "The energy of the products apart less that of the surface before the step. It's negative where the step releases energy. The surface after is the lowest of 3 relaxed forms.", "eV": {"r²SCAN+rVV10": 2.62, "HSE06-D3(BJ)": 2.57, "rev-vdW-DF2": 2.27, "RPBE": 1.94}, "agreement": "The slab's 3 methods with dispersion agree on the sign, and span 0.35 eV, or 13% of r²SCAN+rVV10's value. RPBE, without dispersion, has the same sign as r²SCAN+rVV10.", "zero_point_term_to_add_eV": {"r²SCAN+rVV10": -0.08}}], "notes": ["HSE06-D3(BJ)'s values are less sure, since the program warned of the surface before the step and the surface after the step (dispersion reference change)."], "states": {"about": "All of these are r²SCAN+rVV10's, unless a key names another method. An atom's number is its place in the cell, and a bonded neighbour is any atom within about 1.3 times the sum of the covalent radii, which at a saddle can be a mere contact. Energies count from the surface before the step, with any arriving gas far away. Stiff vibrations are the harmonic ones above 1300 cm⁻¹, of the atoms around the reacting bonds alone. Bader's charges are left out where their basins were doubtful, and on a slab with covalent bonds between like atoms, where their signs can mislead. Löwdin's are on another scale, and are too positive by the electrons that their orbitals miss, as their mean shows. Atoms' moments are Hirshfeld's. A slab's gap and edges are those of the whole thin slab at its k-points, surface states and underside included, so they aren't the material's own. Those points omit Γ, so they can overstate even the slab's gap, and serve only to compare states. Where a molecule has no bound empty level, its LUMO is a state of its box. The dipole is the whole cell's, and is positive where its positive end is on top.", "in_order": [{"state": "the surface before the step", "is": "a minimum", "energy_eV": 0.0, "lengths_Å": {"Cl270–H269": 3.82, "Ge24–H269": 1.54, "Si23–Cl270": 2.08}, "stiff_vibrations_per_cm": [2071], "bonded_neighbours_Å": {"Si23": "Cl270 2.08, Si55 2.37, Si54 2.39, Si27 2.50", "Ge24": "H269 1.54, Si55 2.44, Si56 2.44, Si28 2.53", "H269": "Ge24 1.54", "Cl270": "Si23 2.08"}, "loewdin_charges_e": {"Si23": 0.4, "Ge24": 0.06, "H269": 0.0, "Cl270": -0.23, "mean of all atoms": 0.04}, "moments_muB": {"cell": 0.0, "Si21": -0.22, "Si22": 0.16, "Si8": -0.15, "Si7": 0.12}, "gap_eV": {"r²SCAN+rVV10": 0.37, "HSE06-D3(BJ)": 0.68}, "band_edges_from_the_vacuum_eV": {"r²SCAN+rVV10": {"highest_filled": -5.07, "lowest_empty": -4.69}, "HSE06-D3(BJ)": {"highest_filled": -5.18, "lowest_empty": -4.5}}, "dipole_e_Å": -0.4}, {"state": "the path's start", "is": "a minimum", "energy_eV": 0.0, "lengths_Å": {"Cl270–H269": 3.81, "Ge24–H269": 1.54, "Si23–Cl270": 2.08}}, {"state": "the path's end", "is": "no minimum, but the point to which the atoms were dragged", "energy_eV": 2.52, "lengths_Å": {"Cl270–H269": 1.28, "Ge24–H269": 3.49, "Si23–Cl270": 3.93}}, {"state": "the surface after the step", "is": "a minimum", "bonded_neighbours_Å": {"Si23": "Si54 2.34, Si55 2.34, Si27 2.48", "Ge24": "Si55 2.49, Si56 2.51, Si28 2.61"}, "loewdin_charges_e": {"Si23": 0.21, "Ge24": -0.12, "mean of all atoms": 0.04}, "gap_eV": {"r²SCAN+rVV10": 0.39, "HSE06-D3(BJ)": 0.66}, "band_edges_from_the_vacuum_eV": {"r²SCAN+rVV10": {"highest_filled": -5.05, "lowest_empty": -4.66}, "HSE06-D3(BJ)": {"highest_filled": -5.14, "lowest_empty": -4.48}}, "dipole_e_Å": -0.36, "other_bonds_since_the_reactants": "Si4–Si59 formed"}, {"state": "the leaving gas", "is": "a molecule of HCl", "lengths_Å": {"Cl270–H269": 1.28}, "stiff_vibrations_per_cm": [2972], "bonded_neighbours_Å": {"H269": "Cl270 1.28", "Cl270": "H269 1.28"}, "loewdin_charges_e": {"H269": 0.28, "Cl270": -0.19, "mean of all atoms": 0.05}, "homo_lumo_gap_eV": {"r²SCAN+rVV10": 7.77, "HSE06-D3(BJ)": 8.29}}]}, "structures": {"about": "Positions in Å of the reacting groups and the atoms that hold them, with the vacuum along +z. The slab is periodic in its plane, so two bonded atoms may be printed a cell apart. The minima and saddles are r²SCAN+rVV10's.", "the path's start": "Si23 7.69 10.49 13.67; Ge24 11.52 10.61 13.77; Si27 7.72 12.98 13.59; Si28 11.46 13.13 13.59; Si54 5.70 9.83 12.53; Si55 9.62 9.79 12.49; Si56 13.45 9.82 12.51; H269 11.52 10.05 15.20; Cl270 7.74 9.80 15.63", "the surface after the step": "Si23 7.67 10.70 13.32; Ge24 11.49 10.41 14.12; Si27 7.73 13.16 13.57; Si28 11.49 12.97 13.64; Si54 5.65 9.80 12.56; Si55 9.68 9.78 12.53; Si56 13.35 9.80 12.55"}, "notes_on_the_results": {"doubts": ["Each slab's structure was made without spin, and wasn't made again where a single point found a lower state, to keep the steps buckled. ", "The single point of the surface before the step has a force of 0.11 eV/Å, where the run that made its structure had 0.02. That run had no spin, and the single point has moments.", "The single point of the path's start has a force of 0.13 eV/Å, where the run that made its structure had 0.03. That run had no spin, and the single point has moments."]}, "run_times": ["relaxations with the learned potential PET-MAD and D3(BJ) (270 atoms): 136 s on 8 vCPUs (AMD EPYC).", "r²SCAN+rVV10 relaxation in our DFT code, with the learned potential PET-MAD choosing the steps, 6 runs (268 to 270 atoms): 385 to 1,139 s each on 16 vCPUs (AMD EPYC, Intel Xeon).", "a run of our DFT code that needed more memory, 9 runs (268 to 270 atoms): 169 to 1,208 s each on 16 vCPUs (AMD EPYC, Intel Xeon).", "r²SCAN+rVV10 single point in our DFT code, with a search for lower electronic states, 8 runs (268 to 270 atoms): 514 to 5,176 s each on 32 vCPUs (AMD EPYC, AMD EPYC 9755, Intel Xeon).", "search for the step's paths with the learned potential PET-MAD and D3(BJ) (270 atoms): 5,851 s on 16 vCPUs (Intel Xeon).", "r²SCAN+rVV10 search for saddles and their ends in our DFT code, with the learned potential PET-MAD choosing the steps (270 atoms): 7,049 s on 16 vCPUs (AMD EPYC).", "r²SCAN+rVV10 relaxation of a molecule in our DFT code, with the learned potential PET-MAD choosing the steps (2 atoms): 31 s on 8 vCPUs (Intel Xeon).", "r²SCAN+rVV10 single point of a molecule in our DFT code, with a search for lower electronic states (2 atoms): 37 s on 8 vCPUs (Intel Xeon).", "rev-vdW-DF2 single point of a molecule in our DFT code, with a search for lower electronic states (2 atoms): 32 s on 8 vCPUs (Intel Xeon).", "RPBE single point of a molecule in our DFT code, with a search for lower electronic states (2 atoms): 16 s on 8 vCPUs (Intel Xeon).", "HSE06-D3(BJ) single point of a molecule in our DFT code, with a search for lower electronic states (2 atoms): 46 s on 8 vCPUs (Intel Xeon).", "rev-vdW-DF2 single point in our DFT code, with a search for lower electronic states (270 atoms): 286 s on 32 vCPUs (AMD EPYC).", "RPBE single point in our DFT code, with a search for lower electronic states, 2 runs (268 to 270 atoms): 336 to 1,305 s each on 16 vCPUs (AMD EPYC, Intel Xeon).", "HSE06-D3(BJ) single point in our DFT code, with a search for lower electronic states, 2 runs (268 to 270 atoms): 56 to 98 s each on one H100.", "rev-vdW-DF2 single point in our DFT code, with a search for lower electronic states (268 atoms): 1,648 s on 16 vCPUs (Intel Xeon).", "r²SCAN+rVV10 force constants by finite differences in our DFT code, 2 runs (268 to 270 atoms): 1,372 to 2,560 s each on 16 vCPUs (AMD EPYC, Intel Xeon).", "r²SCAN+rVV10 force constants by finite differences in our DFT code (2 atoms): 70 s on 8 vCPUs (Intel Xeon)."]}